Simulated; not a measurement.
{"formula": "Li2MnSnS4", "space_group": "Pna2_1", "property": "refractive index and optical absorption", "method": {"name": "r²SCAN by independent particles, moved to HSE06's gap, without excitons, local fields, phonons or spin–orbit coupling", "program": "dft", "known_error": "We have no test on magnets, and in our tests on 54 other crystals with direct gaps over 1.2 eV, it missed the refractive index measured below the gap by 3% on average."}, "notes": ["In a magnet one shift for all transitions is crude, and those within an ion's own shell, which colour many such crystals, are missing.", "The onsets share the error of HSE06's gap. In our tests on eight chalcogenides of divalent manganese, HSE06 missed the measured gap by 0.3 eV on average, and was about 1 eV too narrow in the one oxide.", "The remaining notes are on the crystal's structure and ground state.", "r²SCAN can choose the wrong magnetic order, or give one to a crystal that really has none."], "caution": "The crystal's structure or ground state is in some doubt; see the notes after the results.", "values": {"refractive_index_at_long_wavelengths": 2.15, "electronic_permittivity": 4.61, "refractive_index_at_589_nm": 2.24, "refractive_index_at_589_nm_by_polarisation": {"along a": 2.26, "along b": 2.22, "along c": 2.25}, "birefringence_at_long_wavelengths": 0.027, "birefringence_at_589_nm": 0.039, "abbe_number": 15, "onset_of_direct_absorption_at_1_per_μm_eV": 3.26, "onset_above_band_gap_eV": 0.1, "onset_of_direct_absorption_at_10_per_μm_eV": 3.56, "direct_absorption_at_589_nm_per_μm": 0, "efficiency_of_an_ideal_solar_cell_0.5_μm_thick_by_direct_absorption_percent": 2.6}, "structure": {"cell": {"a": 13.689, "b": 8.01, "c": 6.45}, "sites": [["Li", "4a", 0.0803, 0.2467, 0], ["Li", "4a", 0.1648, 0.9977, 0.4978], ["Mn", "4a", 0.1657, 0.4935, 0.4969], ["Sn", "4a", 0.0852, 0.7441, 0.9961], ["S", "4a", 0.0804, 0.2478, 0.6189], ["S", "4a", 0.0887, 0.7439, 0.6226], ["S", "4a", 0.1669, 0.4983, 0.1215], ["S", "4a", 0.1668, 0.9916, 0.1184]], "relaxed_in": "r²SCAN", "starting_structure": "a calculated one from the Materials Project"}, "ground_state": {"method": "r²SCAN", "program": "dft", "energy_above_hull_meV_per_atom": 0, "magnetic_order": "antiferromagnetic"}, "notes_on_the_results": {"notes": ["Every transition is moved up by 0.89 eV, which makes the least direct gap 3.16 eV, as in HSE06. That is also its band gap.", "The transition across r²SCAN's least direct gap, at Γ, is weak: its Kane energy 2|p|²/m is 0.21 eV, as a mean over polarisations (0.01 along a, 0.56 along b and 0.06 along c). That is summed over the 2 transitions within about 0.03 eV of the lowest. The first transition at that point whose mean Kane energy is 1 eV or more lies 0.13 eV higher.", "Some polarisation reaches 1 per μm at 3.20 eV, and at 3.29 eV all of them do, a spread of 0.08 eV. By axis, it is first reached at 3.29 eV along a, 3.20 eV along b and 3.28 eV along c.", "Up to 10 eV, the mean ε₂, smoothed by 0.1 eV, has peaks of 1.7 at 3.9 eV, 5.8 at 5.9 eV, 6.7 at 7.2 eV and 5.8 at 9.5 eV.", "Sunlight (AM1.5G) offers 1.2 mA/cm² above the band gap of 3.16 eV, of which a film 500 nm thick on a mirror, with no reflection at its front, absorbs 1.0. With only the radiative loss of a perfect absorber with that gap, a film's efficiency would be 2.6%.", "The remaining notes are on the crystal's structure and ground state.", "Without a U, the gap in r²SCAN of a compound with moments on an open d shell can be several times too narrow."]}, "run_times": {"this_property": ["HSE06 single point with band energies (32 atoms, 18 k-points, bands at 7 k-points, spin-polarised): 2.5 min on 32 vCPUs (Intel Xeon).", "r²SCAN single point with independent-particle optics (32 atoms, 60 k-points, 30-point k-mesh for the optics, 270 bands, k·p interpolation between the k-points, spin-polarised): 2.0 min on 16 vCPUs (AMD EPYC).", "r²SCAN single point with independent-particle optics (32 atoms, 60 k-points, 1 k-point for the optics, 73 empty bands, spin-polarised): 2.5 min on 16 vCPUs (AMD EPYC).", "Together these used 2.5 vCPU-hours."]}}